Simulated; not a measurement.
{"material": "amorphous Zn₆₀Sn₂₃In₁₇ oxide", "family": "amorphous oxide semiconductors", "design": {"base": "Zn", "second": "In", "second_percent": 17, "third": "Sn", "third_percent": 23, "fourth": null, "fourth_percent": 0}, "nominal_atomic_percent": {"In": 7.34, "O": 56.8, "Sn": 9.94, "Zn": 25.92}, "method": "One cell of this glass, which learned potentials quenched from the melt and DFT then relaxed. One cell's values scatter about the glass's. Springs kept the hot anions from pairing. So fast a quench leaves more disorder than a real glass has, and the composition may really crystallise or unmix. VASP then calculated the cells in r²SCAN+rVV10 at one k-point, without spin. A cell counts as relaxed if no force is over 0.15 eV/Å. A learned potential proposes how the ions follow a strain or a field, and directions in which it slides are pinned. That can leave one cell's modulus a fifth too high. The moduli are Voigt's averages, an upper bound. Neighbours are counted within 1.32 times the cation's usual distance to its three nearest anions, and their means are over the cations. The mean bond length averages each kind of bond's median. The formation energy is from the elements' crystals and molecules, whose runs had their own cutoff and k-meshes, with no correction. The electrons' responses are plain r²SCAN's. ε∞ is from our DFT code, by perturbation theory on a 3×3×3 mesh, with the cells as VASP had relaxed them. The ions' part of κ is VASP's, with Born charges from a finite field at one k-point. The spectrum is VASP's, of independent electrons on a 3×3×3 mesh, with the empty bands raised by HSE06's shift. Tauc's line is fitted where α is 30,000 to 200,000 per cm, and no gap is given where it ends well below the cells' lowest transitions. The index is at 633 nm, from our DFT code's ε∞, with that spectrum's dispersion.", "check_against_measurements": {"summary": "Against measurements on dense films and bulk glasses of oxides and oxynitrides, this method's mean error, and its root-mean-square error in a change, were: density 1% low and 5% (45 cases); Young's modulus 18% low and 21% (29 cases); index 1% high and 3% (34 cases); dielectric constant κ 3% low and 37% (76 cases); Tauc gap 13% low and 23% (31 cases, and 1 with no value). Over amorphous materials of all sorts, they were 1% high and 2% for 50 bond lengths, and 1% high and 13% for 53 coordination numbers. No formation energy or thermal conductivity was compared. Those cases had ε∞ from VASP's finite field at one k-point, so the index and κ with our DFT code's ε∞ haven't been compared with measurements.", "properties": {"density": {"bar": "met", "least_change_taken_as_resolved": "12%"}, "Young's modulus": {"bar": "missed, with an error in a change of 21% (23% among films), against a bar of 11% and 64% for predicting no change", "least_change_taken_as_resolved": "26%"}, "refractive index": {"bar": "missed, with an error in a change of 4.1% among films, against a bar of 3.5% and 19% for predicting no change", "least_change_taken_as_resolved": "7%"}, "dielectric constant κ": {"bar": "missed, with an error in a change of 37% (45% among films), against a bar of 15% and 90% for predicting no change", "least_change_taken_as_resolved": "57%"}, "mean bond length": {"bar": "missed, with an error in a change of 2.7% among films, against a bar of 2% and 22% for predicting no change", "least_change_taken_as_resolved": "4%"}, "mean coordination number": {"bar": "missed, with an error in a change of 13% (15% among films), against a bar of 10% and 69% for predicting no change", "least_change_taken_as_resolved": "17%"}}}, "atoms_in_the_cell": {"In": 6, "O": 55, "Sn": 10, "Zn": 26}, "density_g_per_cm3": 6.216, "youngs_modulus_gpa": 104.259, "mean_coordination": 4.905, "mean_bond_length_angstrom": 2.048, "formation_energy_ev_per_atom": -1.654, "static_dielectric_constant": 15.979, "refractive_index": 2.183, "bulk_modulus_gpa": 111.874, "shear_modulus_gpa": 38.767, "electronic_dielectric_constant": 4.424, "hse06_gap_between_levels_at_gamma_ev": 2.134, "failures": [], "structure_from_the_learned_potential": {"cubic_cell_side_angstrom": 10.623, "positions_angstrom": {"In": [[5.906, 5.626, 10.559], [0.834, 6.499, 2.547], [10.179, 2.631, 4.905], [9.321, 10.514, 0.368], [5.978, 9.129, 0.385], [7.713, 0.971, 2.966]], "O": [[5.833, 1.817, 10.053], [4.867, 4.177, 0.86], [9.435, 6.927, 2.528], [8.389, 1.359, 4.886], [9.772, 8.468, 10.231], [10.156, 0.791, 9.363], [3.675, 5.157, 5.764], [0.985, 3.22, 0.852], [3.335, 2.0, 0.326], [5.691, 3.023, 5.576], [4.353, 8.364, 1.694], [6.808, 9.496, 4.062], [5.124, 0.272, 7.717], [9.621, 3.798, 9.091], [5.617, 7.588, 6.574], [6.521, 2.653, 2.678], [2.704, 4.981, 9.839], [7.966, 6.894, 4.796], [5.34, 7.466, 9.796], [3.174, 10.605, 2.773], [7.502, 2.136, 7.766], [4.039, 2.829, 7.997], [3.699, 2.928, 2.772], [1.48, 4.147, 7.203], [2.694, 1.533, 5.619], [2.984, 6.784, 7.837], [4.052, 9.946, 10.234], [5.759, 5.404, 3.394], [7.266, 7.795, 1.486], [1.97, 8.342, 10.036], [7.772, 5.033, 0.75], [10.467, 1.504, 6.641], [10.521, 9.327, 7.48], [7.905, 6.82, 9.21], [0.99, 10.586, 0.706], [1.386, 8.495, 2.501], [8.972, 9.948, 2.357], [0.075, 5.953, 0.516], [7.856, 9.617, 7.102], [9.129, 3.983, 3.272], [4.456, 7.73, 4.216], [2.163, 8.574, 5.798], [0.533, 6.288, 4.747], [9.097, 4.118, 6.066], [1.185, 3.602, 3.985], [5.866, 0.169, 1.893], [4.673, 10.379, 5.214], [2.672, 5.673, 2.113], [9.87, 9.089, 4.727], [8.894, 1.869, 1.24], [0.416, 1.215, 3.433], [9.972, 6.825, 7.383], [7.561, 9.858, 9.83], [5.501, 5.007, 8.521], [2.106, 0.888, 8.654]], "Sn": [[8.274, 8.303, 3.395], [4.034, 1.103, 9.21], [4.829, 9.583, 3.378], [0.321, 7.905, 5.989], [3.382, 4.783, 7.878], [2.822, 3.977, 1.017], [8.876, 6.826, 0.536], [8.894, 8.412, 8.401], [5.138, 2.114, 1.374], [2.571, 9.437, 1.145]], "Zn": [[8.911, 3.46, 0.13], [3.644, 7.247, 5.998], [4.723, 3.924, 4.223], [1.641, 2.131, 7.169], [2.302, 1.841, 3.642], [7.519, 2.875, 5.913], [7.33, 4.429, 2.671], [1.456, 6.464, 9.946], [0.295, 9.983, 3.092], [6.288, 6.771, 8.081], [0.948, 9.902, 9.072], [1.828, 4.787, 5.279], [1.11, 1.673, 10.349], [4.646, 1.583, 6.191], [9.226, 5.448, 4.606], [6.96, 0.424, 8.458], [10.434, 2.801, 2.282], [6.052, 3.165, 8.45], [4.288, 6.569, 2.662], [6.072, 6.639, 4.892], [6.113, 9.45, 6.174], [2.703, 10.3, 5.586], [3.653, 8.075, 9.117], [10.118, 4.877, 7.629], [9.426, 2.127, 8.186], [9.308, 10.583, 6.057]]}}, "structure_relaxed_by_dft": {"cubic_cell_side_angstrom": 10.598, "positions_angstrom": {"In": [[5.899, 5.613, 10.528], [0.839, 6.454, 2.556], [10.167, 2.623, 4.886], [9.316, 10.475, 0.379], [5.965, 9.099, 0.385], [7.71, 0.971, 2.958]], "O": [[5.835, 1.809, 10.024], [4.866, 4.16, 0.844], [9.418, 6.89, 2.542], [8.371, 1.351, 4.877], [9.758, 8.431, 10.224], [10.122, 0.775, 9.33], [3.67, 5.148, 5.751], [0.983, 3.209, 0.828], [3.33, 1.984, 0.327], [5.679, 3.057, 5.586], [4.342, 8.34, 1.69], [6.787, 9.463, 4.061], [5.115, 0.259, 7.695], [9.592, 3.785, 9.07], [5.581, 7.578, 6.565], [6.503, 2.641, 2.69], [2.702, 4.967, 9.809], [7.948, 6.873, 4.812], [5.328, 7.446, 9.773], [3.154, 10.58, 2.773], [7.488, 2.127, 7.737], [4.026, 2.814, 7.973], [3.695, 2.929, 2.761], [1.473, 4.14, 7.188], [2.687, 1.565, 5.584], [2.938, 6.772, 7.824], [4.045, 9.92, 10.204], [5.741, 5.402, 3.381], [7.253, 7.768, 1.492], [1.96, 8.329, 10.005], [7.75, 5.01, 0.749], [10.455, 1.493, 6.612], [10.478, 9.314, 7.461], [7.887, 6.789, 9.194], [0.979, 10.573, 0.731], [1.384, 8.453, 2.493], [8.954, 9.914, 2.361], [0.08, 5.918, 0.513], [7.822, 9.583, 7.093], [9.097, 3.96, 3.266], [4.424, 7.72, 4.21], [2.154, 8.58, 5.816], [0.541, 6.279, 4.754], [9.091, 4.104, 6.051], [1.168, 3.635, 3.925], [5.852, 0.167, 1.886], [4.658, 10.386, 5.19], [2.676, 5.664, 2.081], [9.843, 9.056, 4.718], [8.867, 1.851, 1.23], [0.414, 1.212, 3.432], [9.969, 6.806, 7.406], [7.558, 9.814, 9.806], [5.482, 5.0, 8.491], [2.102, 0.879, 8.63]], "Sn": [[8.26, 8.277, 3.402], [4.028, 1.101, 9.186], [4.818, 9.562, 3.37], [0.319, 7.889, 5.994], [3.376, 4.772, 7.86], [2.818, 3.965, 1.002], [8.862, 6.789, 0.548], [8.864, 8.398, 8.403], [5.134, 2.111, 1.371], [2.558, 9.41, 1.14]], "Zn": [[8.875, 3.444, 0.131], [3.617, 7.237, 5.983], [4.693, 3.932, 4.221], [1.64, 2.128, 7.152], [2.297, 1.836, 3.601], [7.507, 2.879, 5.885], [7.304, 4.418, 2.675], [1.44, 6.449, 9.898], [0.306, 9.954, 3.091], [6.287, 6.762, 8.052], [0.958, 9.867, 9.026], [1.821, 4.77, 5.267], [1.094, 1.665, 10.305], [4.64, 1.597, 6.166], [9.214, 5.435, 4.589], [6.949, 0.429, 8.456], [10.413, 2.804, 2.262], [6.044, 3.165, 8.406], [4.274, 6.554, 2.656], [6.05, 6.637, 4.885], [6.074, 9.444, 6.179], [2.691, 10.3, 5.549], [3.648, 8.066, 9.083], [10.099, 4.866, 7.615], [9.41, 2.118, 8.15], [9.276, 10.555, 6.047]]}}, "run_times": ["r²SCAN response to a field in our DFT code, 4 runs (97 to 102 atoms): 26 to 35 s each on one H100."]}